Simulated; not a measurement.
{"formula": "TiTaN2", "space_group": "P4/mmm", "property": "pair of antisites", "of": {"defect": "Ta and Ti on each other's sites", "charge": 0}, "method": {"name": "r²SCAN supercell, relaxed in a fixed cell", "program": "dft", "known_error": "It wasn't checked against measurement; in seven tests a larger cell changed it by up to 0.34 eV, and may change it by more where the two atoms aren't neighbours or leave their sites."}, "notes": ["The values leave out spin–orbit coupling."], "structure": {"cell": {"a": 3.061, "c": 4.31}, "sites": [["Ti", "1a", 0, 0, 0], ["Ta", "1d", 0.5, 0.5, 0.5], ["N", "1b", 0, 0, 0.5], ["N", "1c", 0.5, 0.5, 0]], "relaxed_in": "r²SCAN", "starting_structure": "an ordered model of a disordered alloy, made by putting other elements into a structure from the Materials Project or the Crystallography Open Database and relaxing it with the learned potential PET-OMat"}, "values": {"energy_to_exchange_two_nearby_atoms_eV": null}, "ground_state": {"method": "r²SCAN", "program": "dft", "energy_above_hull_meV_per_atom": 154, "magnetic_order": "none"}, "notes_on_the_results": {"notes": ["Its energy isn't settled. The crystal itself has a lower form, into which the defect lets it relax. With both atoms back on their own sites, the supercell of 72 atoms relaxes to 3 meV per atom under the crystal, or 0.21 eV in all. There Ta has moved furthest, by 0.16 Å, and to within 0.1 Å the space group is P-1. In a metal, so small a gain may come from the sampling of k-points. In a supercell of 72 atoms that repeats every 9.6 Å, the calculation gave −0.04 eV for the exchange of Ta–Ti (3.05 Å). The swap is set against the supercell relaxed without it, which lies 0.21 eV under the undistorted crystal. A lone swap's energy in this crystal may be very different, so nothing here counts as a value. A learned potential (PET-OMat) gave DFT its first guess."]}, "run_times": {"this_property": ["The learned potential PET-OMat, relaxations of a supercell with an antisite pair (72 atoms, 1 defect position): 28 s on 16 vCPUs (AMD EPYC).", "r²SCAN relaxation in a fixed cell, 2 runs (72 atoms, 3×3×3 k-mesh, 7 steps): 2.2 to 2.6 min each on 16 vCPUs (AMD EPYC).", "r²SCAN single point, 5 runs: from 15 s (4 atoms, 3,888 k-points) to 5.7 min (72 atoms, 6×6×6 k-mesh) on 16 vCPUs (AMD EPYC), summing to 15 min.", "r²SCAN single point (4 atoms, 486 k-points): 10 s on 4 vCPUs (AMD EPYC).", "Together these used 5.4 vCPU-hours.", "Its runs, timed or not, include those on the perfect crystal."]}}